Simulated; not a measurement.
{"formula": "Ta2MoCo9", "space_group": "P4/mmm", "property": "optical response and colour of a metal", "method": {"name": "r²SCAN", "program": "dft", "known_error": "In our tests on 21 metals, its reflectance near 633 nm missed the measured one by 4 percentage points in the median, but by 19 to 28 in copper, TiN and AuAl₂, and in an earlier test by 38 in VN."}, "notes": ["The spectrum is that of independent particles, without local fields or spin–orbit coupling. The free electrons' damping isn't calculated, but taken as 0.1 eV. The transitions between bands are smeared by 0.1 eV, and their lifetimes, which would smooth peaks and dips, are left out.", "A reflectance is a flat surface's at normal incidence, and the colour is that of its mirror reflection in daylight. They and ε are means over polarisations. The film is free-standing and has that mean ε, and the sunlight is AM1.5G. The sphere is far smaller than the wavelength, and a value for a range is a mean over photon energy.", "These are the figures of the magnetic order that is given, and can change much with that order. The plasma energy and colour can be far off if the moments are false.", "The lowest plasmon is taken as the first energy at which ε₁ rises through zero with an ε₂ under 2, or under 5 if that zero is sharp. The strongest peak of energy loss can lie far higher. Over 8 eV ε₁ often grazes zero, so the plasmon can be many eV wide, and another zero could have counted. Its energy hasn't been tested against measurement.", "The remaining notes are on the crystal's structure and ground state.", "r²SCAN puts the magnetic metals Cr, Fe and Co too low in energy beside many of their compounds, so one that has been made can seem unstable, most of all where that element is among its competing phases.", "r²SCAN can give a metal moments that are too large, or that the real one lacks, and can choose the wrong order."], "caution": "The crystal's structure or ground state is in some doubt; see the notes after the results.", "structure": {"cell": {"a": 3.6, "c": 10.785}, "sites": [["Ta", "2g", 0, 0, 0.3325], ["Mo", "1a", 0, 0, 0], ["Co", "1c", 0.5, 0.5, 0], ["Co", "2e", 0, 0.5, 0.5], ["Co", "2h", 0.5, 0.5, 0.3307], ["Co", "4i", 0, 0.5, 0.161]], "relaxed_in": "r²SCAN", "starting_structure": "a calculated one from the Alexandria database"}, "values": {"unscreened_plasma_energy_of_free_electrons_eV": 3.51, "least_unscreened_plasma_energy_over_polarisations_eV": 3.19, "polarisation_of_plasmon_and_onset": "across c", "lowest_plasmon_eV": 10.53, "interband_onset_eV": null, "reflectance_percent": {"450 nm": 65, "550 nm": 66, "633 nm": 65, "650 nm": 65}, "permittivity_at_633_nm": {"ε1": 11, "ε2": 50}, "interband_ε2": {"0.5 eV": 26, "0.75 eV": 26, "1 eV": 33, "1.25 eV": 42, "1.5 eV": 47, "2 eV": 50, "3 eV": 31, "5 eV": 7.7}, "colour_CIELAB": {"L*": 85, "a*": 0, "b*": 0, "C*": 0}, "sunlight_absorbed_by_an_opaque_piece_percent": 37, "daylight_through_a_10_nm_film_percent": 8, "width_of_hyperbolic_range_eV": 0.0, "absorption_of_a_small_sphere_in_water_um2_per_um3": {"400 to 700 nm": 6.6, "700 to 1350 nm": 2.1}, "mean_interband_ε2_from_800_to_2500_nm": 34}, "ground_state": {"method": "r²SCAN", "program": "dft", "energy_above_hull_meV_per_atom": 80, "magnetic_order": "ferromagnetic", "kind_of_order_is_decided_in_this_method": false}, "notes_on_the_results": {"notes": ["The free electrons' plasma energy is 3.51 eV (3.7 across c and 3.2 along c). The plasmon is given for light polarised across c, where the crystal conducts best. That polarisation's ε₁ first rises through zero at 0.56 eV, but with an ε₂ of 29 that is too damped to count as a plasmon. The lowest zero that is sharp, or has little loss, is the plasmon at 10.53 eV.", "Up to 8 eV, the mean ε₂ of the transitions between bands has a local peak of 50 at 1.8 eV. For light polarised across c, the ε₂ of the transitions between bands is already over 1 at 0.3 eV, the lowest energy that is looked at, so no onset is given. A clear window, in which it stays under 1 just above the plasmon, is looked for only where the plasmon lies under 5 eV.", "At 633 nm, depending on the polarisation, it reflects 64% across c and 66% along c, a contrast of 2 points.", "The absorption of a small sphere of it in water has no strong, clear peak between 0.5 and 5 eV, but rises to 53 μm² per μm³ by 5 eV. The sphere's plasmon needs ε₁ near −3.5 and a small ε₂.", "From 2.15 eV to 2.27 eV, ε₁ is negative for one polarisation and positive for another. But to count as hyperbolic it has to be larger in size than ε₂ in both, and no such range is 0.05 eV wide. Within that stretch it comes nearest at 2.21 eV, where ε is 1.7 + 46i across c and −1.7 + 45i along c.", "The remaining notes are on the crystal's structure and ground state.", "The magnetic order is undecided, since the lowest states are too close to rank with confidence."]}, "run_times": {"this_property": ["r²SCAN single point with independent-particle optics (12 atoms, 784 k-points, 196-point k-mesh for the optics, 205 bands, k·p interpolation between the k-points, spin-polarised): 67 s on 16 vCPUs (AMD EPYC)."]}}